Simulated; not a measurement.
{"formula": "KSb", "space_group": "P2_1/c", "property": "the band gap in LAK, TASK, mTASK or HLE17, semilocal stand-ins for a hybrid", "method": {"name": "a meta-GGA made for gaps, starting from the crystal as relaxed in r²SCAN+rVV10", "program": "VASP 6.6.1", "settings": {"functional": "LAK"}, "run_in": "LAK", "in_general": "Each meta-GGA is self-consistent on the ground state's structure and magnetic order, without spin–orbit coupling. In our tests against measured gaps, mean errors for s–p semiconductors and wide-gap insulators were: TASK +0.1 and −0.5 eV, mTASK +0.4 and +0.5, LAK −0.2 and −2.4, HLE17 −0.3 and −1.7, and r²SCAN −0.6 and −2.5. All were low for oxides with empty d shells, and TASK averaged −0.7 in oxides and fluorides. VASP gives the levels, and our own scripts find the band edges. Any check in GPAW calls Libxc through a wrapper of our own for LAK and HLE17, and makes some of its PAW files afresh."}, "structure": {"cell": {"a": 7.149, "b": 6.932, "c": 13.352, "beta": 115.02}, "sites": [["K", "4e", 0.2205, 0.0992, 0.3313], ["K", "4e", 0.2403, 0.6675, 0.5325], ["Sb", "4e", 0.3175, 0.1677, 0.6217], ["Sb", "4e", 0.3207, 0.5995, 0.2869]], "relaxed_in": "r²SCAN+rVV10", "starting_structure": "a measured one from the Crystallography Open Database"}, "values": {"band_gap_in_LAK_in_eV": 1.03, "excess_of_the_least_direct_gap_over_the_band_gap_in_LAK_in_eV": 0.02}, "notes_on_the_results": {"notes": ["Band gap in LAK, by VASP, on the structure that r²SCAN+rVV10 gave: 1.03 eV, indirect, from a point near k = (0.09, 0, 0.23) to a point near k = (0.26, 0, −0.03). At their nearest, the two edges' k-points lie 0.16 Å⁻¹ apart. The least direct gap is 1.05 eV, at a point near k = (0.23, 0, 0). Here k is in the reciprocal axes of the conventional cell.", "Band gap in r²SCAN+rVV10 itself, by our DFT code in the ground state: 0.94 eV, indirect, from a point near k = (0.12, 0, 0.25) to a point near k = (0.25, 0, −0.06)."]}, "run_times": {"this_calculation": ["VASP, LAK ground state and band-edge search (16 atoms, 36 k-points): 19 min on 16 vCPUs (AMD EPYC)."]}}